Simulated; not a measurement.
{"formula": "Ta3Ga2", "space_group": "P4/mbm", "property": "electron–phonon coupling and superconductivity", "method": {"name": "Harmonic phonons and their coupling to the electrons by linear response in r²SCAN, without spin–orbit coupling, and then the isotropic Eliashberg equations, with an assumed μ* of 0.13, the conventional value (arXiv:cond-mat/9604124), which we take at the phonons' root mean square energy", "program": "dft", "known_error": "In our tests on 39 superconductors it gave 0.3 to 5.5 times the measured transition temperature, and typically 1.3 times, on 20 its λ was typically 1.5 times the value inferred from experiment, and a few metals that hardly superconduct, or don't, got transitions of up to 12 K."}, "notes": ["The mesh of phonons stands for a supercell 12 Å wide. The electrons' smearing of 0.4 eV, with which the phonons were calculated, can hide a weak charge-density wave. For the sums over the Fermi surface, the phonons and their coupling were interpolated onto a much denser mesh.", "With an eighth of the points on the mesh for the Fermi surface, λ comes out within 1%. The full mesh's density of states is within 3% of the converged one. The phonons' own mesh wasn't refined. At q = (0.5, 0, 0) and q = (0.5, 0, 0.5) in the reciprocal axes of the cell that is given, where a distortion would double the primitive cell, the phonons are merely interpolated, so an instability there could be missed.", "Spin–orbit coupling is left out, which may matter with Ta.", "A transition temperature of zero means that none was found down to 0.1 K."], "structure": {"cell": {"a": 6.854, "c": 3.495}, "sites": [["Ta", "2a", 0, 0, 0], ["Ta", "4h", 0.1753, 0.6753, 0.5], ["Ga", "4g", 0.3744, 0.8744, 0]], "relaxed_in": "r²SCAN", "starting_structure": "a calculated one from the Materials Project"}, "values": {"electron_phonon_coupling_lambda": 0.22, "lambda_by_the_element_that_moves": {"Ta": 0.17, "Ga": 0.05}, "three_lowest_branches_share_of_lambda_percent": 20, "most_strongly_coupled_share_of_the_zone_that_gives_half_of_lambda_percent": 34, "superconducting_temperature_K": 0.0, "superconducting_temperature_at_other_mu_star_K": {"0.10": 0, "0.16": 0}, "superconducting_temperature_anisotropic_K": 0.0, "sommerfeld_coefficient_with_phonon_enhancement_mJ_per_K2_per_mol_of_formula_units": 4.2, "states_of_both_spins_at_fermi_level_per_eV_per_atom": 0.29, "plasma_energy_eV": 3.9, "root_mean_square_fermi_speed_1e6_m_per_s": 0.57, "coupling_weighted_logarithmic_mean_phonon_energy_meV": 15, "coupling_weighted_root_mean_square_phonon_energy_meV": 18, "lambda_times_mean_square_phonon_energy_meV2": 70, "phonon_energy_below_which_half_of_lambda_lies_meV": 14, "highest_phonon_energy_meV": 39}, "ground_state": {"method": "r²SCAN", "program": "dft", "energy_above_hull_meV_per_atom": 0, "magnetic_order": "none"}, "run_times": {"this_property": ["r²SCAN single point, 2 runs (10 atoms): 7 s (72 k-points) and 19 s (500 k-points) on 4 vCPUs (AMD EPYC).", "r²SCAN relaxation (10 atoms, 224 k-points, 3 steps): 15 s on 4 vCPUs (AMD EPYC).", "r²SCAN DFPT electron–phonon coupling with its ground state, Boltzmann resistivity and Eliashberg equations (10 atoms, 216 k-points, 8-point q-mesh, 4,096-point fine k- and q-mesh): 46 min on 60 vCPUs (Intel Xeon).", "Together these used 46 vCPU-hours."]}}